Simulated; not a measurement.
{"formula": "La3Rh4Sn13", "space_group": "Pm-3n", "property": "surface energy and work function", "of": {"face": "(1 1 0)", "termination": "half a plane of Rh2Sn, with 3 Sn at 1.06 Å beneath it as cut"}, "method": {"name": "r²SCAN on a slab", "program": "dft", "known_error": "In our r²SCAN tests, work functions were 0.2 eV too low on average and up to 0.7 (37 faces of 16 crystals), and five elements' mean surface energies within 21% of measurement; compounds' are untested."}, "notes": ["The surface stress is rough: in our test on one face of a metal, it went from 0.8 to 1.9 N/m with the mesh and the thickness.", "The cut leaves half of one plane on each side, and a face that ends in a whole plane can have very different values.", "The cut breaks 11.8 Sn–Sn (3.01 to 3.35 Å), 8.8 La–Sn (3.44 to 3.45 Å), 5.9 La–Rh (3.47 Å) and 5.9 Rh–Sn (2.68 Å) bonds per nm², for the two new faces together.", "The slab is bare and stoichiometric. A learned potential (PET-OMat) chose its cut and starting positions, from which r²SCAN relaxed it. A reconstruction may have been missed, and no other thickness was tried.", "The values leave out spin–orbit coupling."], "caution": "Some of these results are doubtful; see the notes after them.", "values": {"surface_energy_J_per_m2": 0.78, "work_function_eV": 4.11, "tensile_surface_stress_averaged_over_directions_N_per_m": 0.0, "outer_atoms_move_out_from_slab_middle_A": {"Rh": -0.55, "Sn": -0.61}}, "structure": {"cell": {"a": 9.808}, "sites": [["La", "6c", 0.25, 0, 0.5], ["Rh", "8e", 0.25, 0.25, 0.25], ["Sn", "2a", 0, 0, 0], ["Sn", "24k", 0, 0.1536, 0.3052]], "relaxed_in": "r²SCAN", "starting_structure": "a measured one from the Crystallography Open Database", "slab": {"atoms": 80, "thickness_A": 13.9, "surface_cell": {"a": 9.81, "b": 13.87, "gamma": 90.0}}}, "ground_state": {"method": "r²SCAN", "program": "dft", "energy_above_hull_meV_per_atom": 0, "magnetic_order": "none"}, "notes_on_the_results": {"notes": ["Relaxing moves Sn atoms by up to 1.4 Å, so the values are of a face that has rearranged, and may no longer end as it was cut."]}, "run_times": {"this_property": ["The learned potential PET-OMat, first guess at the structure, which DFT may not use (40 atoms): 6 s on 4 vCPUs (AMD EPYC).", "The learned potential PET-OMat, screening and relaxations of candidate slabs, 4 runs: from 60 s (at most 112 atoms, 1 face) to 2.9 min (at most 112 atoms, 3 faces) on 16 vCPUs (Intel Xeon), summing to 8.2 min.", "r²SCAN relaxation in a fixed cell, 5 runs (80 atoms, cell with vacuum): from 4.2 min (16 k-points, 8 steps) to 11 min (16 k-points, 10 steps) on 16 vCPUs (Intel Xeon), summing to 33 min.", "r²SCAN single point, 8 runs: from 64 s (40 atoms, 252 k-points) to 4.8 min (80 atoms, 36 k-points, cell with vacuum) on 16 vCPUs (Intel Xeon), summing to 25 min.", "Together these used 18 vCPU-hours.", "These runs were for 5 cuts of its faces together."]}}